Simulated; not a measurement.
{"formula": "WS2", "space_group": "P6_3/mmc", "property": "Raman spectrum", "method": {"name": "harmonic modes at Γ, from force constants by displacements in r²SCAN+rVV10, and Born charges and Raman tensors by perturbation theory in r²SCAN, with Placzek's formula for a powder's areas at 532 nm and 300 K, off resonance", "program": "The DFT code, with our own scripts for the modes, their symmetries and their areas", "known_error": "In our tests on 40 insulators, half of 110 measured Raman lines were met within 1.4%, and nine in ten within 7%; the line of largest area was the one that is measured strongest in 8 of 10 crystals (whose spectra we took from memory), and no efficiency was set against a measured one."}, "notes": ["Strongest means of largest area. Widths aren't calculated, and a narrow line may stand taller.", "Only a few kinds of bond are examined in naming a mode's motion, so it may also stretch others.", "The values leave out spin–orbit coupling.", "The remaining notes are on the crystal's structure and ground state.", "A crystal with this formula and space group has been made, but this one began from another, predicted structure, and needn't have the same arrangement of atoms.", "The gap in r²SCAN+rVV10 is typically 20 to 30% too narrow, by our tests."], "caution": "Some of these results are doubtful; see the notes after them.", "structure": {"cell": {"a": 3.173, "c": 12.623}, "sites": [["W", "2b", 0, 0, 0.25], ["S", "4f", "1/3", "2/3", 0.1263]], "relaxed_in": "r²SCAN+rVV10", "starting_structure": "a calculated one from the Open Quantum Materials Database"}, "values": {"lines_allowed_by_symmetry": 4, "strongest_line_cm-1": 357, "strongest_line_percent_of_area": 59, "strongest_line_efficiency_1e-9_per_cm_per_sr": 1700, "total_efficiency_1e-9_per_cm_per_sr": 3000, "lines": [{"frequency_cm-1": 18, "symmetry": "E2g", "area_percent_of_strongest": null, "kinetic_energy_and_motion": "W 75%, S 25%"}, {"frequency_cm-1": 297, "symmetry": "E1g", "area_percent_of_strongest": "<1", "kinetic_energy_and_motion": "S 100%"}, {"frequency_cm-1": 357, "symmetry": "E2g", "area_percent_of_strongest": 100, "kinetic_energy_and_motion": "S 75%, W 25%; stretches W–S"}, {"frequency_cm-1": 427, "symmetry": "A1g", "area_percent_of_strongest": 71, "kinetic_energy_and_motion": "S 100%; stretches W–S"}], "optical_modes_by_where_symmetry_allows_them": {"Raman": "A1g + E1g + 2E2g", "infrared": "A2u + E1u", "neither Raman nor infrared": "2B1g + B2u + E2u"}, "mean_electronic_permittivity": 10.51}, "measured": ["Measured on WS2 (3R, R3m): electronic permittivity 6.8 (along c, 77 K, derived from reflectance at 0.83 um, liquid-nitrogen temperature).", "Measured on WS2 (3R, R3m): electronic permittivity 19 (in the basal plane, 298 K, derived from reflectance at 0.83 um).", "Measured on WS2 (3R, R3m): electronic permittivity 6.8 (along c, from reflectance at 0.83 um, at liquid-nitrogen temperature)."], "ground_state": {"method": "r²SCAN+rVV10", "program": "dft", "energy_above_hull_meV_per_atom": 6, "magnetic_order": "none"}, "notes_on_the_results": {"notes": ["Its lines under 50 cm⁻¹ aren't counted among the strongest, in the shares or in the efficiencies. They lie close to the laser's own line, and their areas go nearly as the inverse square of an unsure frequency. As calculated, and in percent of the strongest line above 50 cm⁻¹, the area is 8 at 18 cm⁻¹.", "The line at 427 cm⁻¹ is 71% as strong as the strongest, so the calculation's error could make them change places.", "With a least direct gap of only 1.95 eV in r²SCAN+rVV10, the Raman strengths are rough, and in our test a gap of 1.2 eV gave ZnO the wrong strongest line. They grow fast as a gap narrows, so any error in the gap shows in them, and a laser of 2.33 eV that is near the real gap, or above it, gives other strengths, by resonance.", "The lowest frequency is too near zero to tell whether the crystal would distort, since for such a vibration a real one under 20 cm⁻¹ can't be told from an imaginary one.", "A separate calculation of its harmonic spectrum, by frozen waves, found no imaginary mode at its own wavevectors.", "The remaining notes are on the crystal's structure and ground state.", "The crystal lies 6 meV per atom above another structure of this formula, a measured one (COD 9012191) in space group P6_3/mmc too but with its atoms arranged differently."]}, "run_times": {"this_property": ["r²SCAN+rVV10 finite-difference Γ-point phonons with their ground state (6 atoms, 243 k-points): 11 s on 16 vCPUs (AMD EPYC).", "r²SCAN DFPT permittivity and Born charges with their ground state (6 atoms, 243 k-points, further k-points of its own for the field's response): 26 s on 4 vCPUs (AMD EPYC).", "r²SCAN DFPT Raman tensors and χ⁽²⁾ with their ground state (6 atoms, 98 k-points, 432-point k-mesh for the density and further k-points of its own for the field's response): 45 s on 16 vCPUs (AMD EPYC).", "Together these used 17 vCPU-minutes."]}}